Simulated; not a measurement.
{"material": "LaPt2Ge2", "space_group": "P2_1/c (14)", "method": "Plane-wave PAW DFT in our DFT code, on a perfect, fully ordered crystal, which may really be disordered, or stable only at another pressure or temperature. The main method, r²SCAN, relaxed it at 0 K within its space group, and searched its primitive cell for a lower electronic or magnetic state. Its Fermi surface is in r²SCAN, PBEsol, LAK (the meta-GGA of Lebeda, Aschebrock and Kümmel), HSE06 and r²SCAN with spin–orbit coupling, all from that structure and any moments, with no further search. Spin–orbit coupling is left out unless it's named. The interpolated bands were cut into sheets at a row of energies, for a thermal mean at 295 K, and Chambers's formula was summed over the electrons' semiclassical orbits on them, without magnetic breakdown. Except in any section on phonons, the scattering isn't calculated. Every state is assumed to have either the same mean free path λ or the same relaxation time, whose size then cancels from the weak-field Hall coefficient. In r²SCAN, PBEsol, LAK, HSE06 and r²SCAN with spin–orbit coupling the sheets are the program's coarser ones, since the run with the usual ones failed. The Hall tensors for assumed scattering in r²SCAN, PBEsol, LAK, HSE06 and r²SCAN with spin–orbit coupling, at 295 K, and any bands' parts of them, come instead from further runs, in which our own code summed the weak-field limit of Chambers's formula over the sheets' triangles, with no orbits. Those sheets were cut at the usual accuracy.", "definitions": "The Hall tensor R is that of E = (R B) × J, and is negative for electrons. Its mean is a third of its trace. The Hall density is 1/|eR|, from that mean, and counts the carriers only for a single round pocket. ρλ is the resistivity times an equal path, and its mean is that of the mean conductivity. The Hall mobility is the size of the mean R over the mean resistivity, so in an anisotropic metal it mixes directions. It's left out where the anisotropy is extreme, or puts it above the mobility for every choice of axes. The ballistic conductance is per area of the named plane. x lies along a, y in the plane of a and b, and z at right angles to both.", "tests": "Our tests, as shares of a Hall tensor's largest component (or of 0.5e-10 m³/C, if that is more), for assumed scattering: in the main method, finer meshes and sheets moved about 4,000 metals' tensors at 0 K by a median 0.3%, about one in 100 by over 10%, and the worst by 56%. Our own sum over the triangles stands in for the orbits where the usual sheets failed, where ρλ differs over tenfold between directions, or where the tensors at 0 and 295 K lie very far apart. In PBEsol, VASP with BoltzTraP2 repeated 131 cells of up to 8 atoms within a median 2.5% for equal paths and 5% for equal times, though a tenth were over about 20% off, and the worst 73%. The finer settings moved the mean transverse magnetoresistance at 100 T nm by a median 0.3% of itself and up to 20%, where it's over 0.001%. HSE06's k-mesh is twice as coarse as the others', and neither it nor the phonons' meshes were tested.", "lab_check": "Our Hall coefficients missed their lab check, which was fixed beforehand for equal paths. In 15 nonmagnetic compounds at room temperature, two of them silicides and none an aluminide, the main method's differed from the measured ones by a median 59%, with one sign wrong, and 5 of 14 elements' signs were wrong too. For equal times the compounds' differed by 57%, with no sign wrong. With the phonons' own scattering they differed by 39%, with no sign wrong, in the 14 that gave a value. Most of the measurements are of films or were read off figures, and three doubtful ones were left out. Other studies of three of our worst misses, which we looked for only afterwards, differ from those used by up to tenfold and lie nearer to ours, so these figures may overstate our errors up to twofold.", "doubts": ["Some of these results are doubtful; see the notes after them."], "with_the_phonons'_scattering": "Its phonons weren't calculated, so its stability is unchecked too.", "Hall_coefficient_at_295_K_for_assumed_scattering_1e-10_m3_C": {"r²SCAN": {"equal_mean_free_paths": {"xx": -2.51, "xz": -0.129, "yy": 3.67, "zx": -0.133, "zz": 1.18, "mean": 0.779}, "equal_relaxation_times": {"xx": -1.66, "xz": 0.079, "yy": 0.19, "zx": 0.939, "zz": 3.16, "mean": 0.564}}, "PBEsol": {"equal_mean_free_paths": {"xx": -2.02, "xz": -0.228, "yy": 2.87, "zx": -0.455, "zz": 1.81, "mean": 0.887}, "equal_relaxation_times": {"xx": -1.48, "xz": 0.049, "yy": 1.1, "zx": 0.722, "zz": 3.56, "mean": 1.06}}, "LAK": {"equal_mean_free_paths": {"xx": -2.83, "xz": -0.111, "yy": 3.4, "zx": -0.028, "zz": 0.958, "mean": 0.511}, "equal_relaxation_times": {"xx": -1.38, "xz": 0.094, "yy": -0.611, "zx": 0.962, "zz": 3.02, "mean": 0.341}}, "HSE06": {"equal_mean_free_paths": {"xx": -2.94, "xz": -0.09, "yy": 3.8, "zx": 0.054, "zz": 0.831, "mean": 0.566}, "equal_relaxation_times": {"xx": -1.48, "xz": 0.124, "yy": -0.205, "zx": 0.997, "zz": 2.59, "mean": 0.301}}, "r²SCAN with spin–orbit coupling": {"equal_mean_free_paths": {"xx": -2.64, "xz": -0.15, "yy": -1.77, "zx": -0.176, "zz": 2.27, "mean": -0.712}, "equal_relaxation_times": {"xx": -1.38, "xz": -0.005, "yy": -4.84, "zx": 0.591, "zz": 2.92, "mean": -1.1}}}, "its_mean_for_equal_paths": {"sign": "The methods disagree on its sign.", "range_across_methods_1e-10_m3_C": 1.6, "as_percent_of_their_mean_size": 230.0}, "from_that_mean": {"r²SCAN": {"sign": "as of holes", "Hall_density_1e22_per_cm3": 8.01, "Hall_density_per_atom": 1.56, "Hall_mobility_for_each_nm_of_path_cm2_V_s": 0.373}, "PBEsol": {"sign": "as of holes", "Hall_density_1e22_per_cm3": 7.03, "Hall_density_per_atom": 1.37, "Hall_mobility_for_each_nm_of_path_cm2_V_s": 0.429}, "LAK": {"sign": "as of holes", "Hall_density_1e22_per_cm3": 12.2, "Hall_density_per_atom": 2.38, "Hall_mobility_for_each_nm_of_path_cm2_V_s": 0.239}, "HSE06": {"sign": "as of holes", "Hall_density_1e22_per_cm3": 11.0, "Hall_density_per_atom": 2.15, "Hall_mobility_for_each_nm_of_path_cm2_V_s": 0.264}, "r²SCAN with spin–orbit coupling": {"sign": "as of electrons", "Hall_density_1e22_per_cm3": 8.77, "Hall_density_per_atom": 1.71, "Hall_mobility_for_each_nm_of_path_cm2_V_s": 0.316}}, "by_band_in_r²SCAN_for_equal_paths": {"about": "The bands near the Fermi level, upwards in energy, but for those with next to no part. Two that a screw axis sticks together on a face of the zone count as one.", "bands": [{"percent_of_the_conductivity": 25.9, "part_of_the_mean_Hall_coefficient_1e-10_m3_C": 2.81}, {"percent_of_the_conductivity": 27.9, "part_of_the_mean_Hall_coefficient_1e-10_m3_C": -0.15}, {"percent_of_the_conductivity": 31.1, "part_of_the_mean_Hall_coefficient_1e-10_m3_C": 0.18}, {"percent_of_the_conductivity": 15.2, "part_of_the_mean_Hall_coefficient_1e-10_m3_C": -2.06}]}, "magnetoresistance": {"about": "The rise of the resistivity in a field, in % and to no finer than 0.001, for equal paths. It depends only on the field times the path. A mean is over fields and currents along x, y and z. These values have no lab check.", "transverse_mean": {"r²SCAN": {"100 T nm": 4.2, "1000 T nm": 92.0}, "PBEsol": {"100 T nm": 4.5, "1000 T nm": 93.0}, "LAK": {"100 T nm": 4.2, "1000 T nm": 93.0}, "HSE06": {"100 T nm": 4.4, "1000 T nm": 93.0}, "r²SCAN with spin–orbit coupling": {"100 T nm": 3.7, "1000 T nm": 88.0}}, "longitudinal_mean": {"r²SCAN": {"100 T nm": 2.2, "1000 T nm": 31.0}, "PBEsol": {"100 T nm": 2.3, "1000 T nm": 32.0}, "LAK": {"100 T nm": 2.2, "1000 T nm": 32.0}, "HSE06": {"100 T nm": 2.1, "1000 T nm": 30.0}, "r²SCAN with spin–orbit coupling": {"100 T nm": 1.8, "1000 T nm": 28.0}}, "in_r²SCAN_at_100_T_nm": {"field along x": {"current along x": 4.9, "current along y": 0.97, "current along z": 9.6}, "field along y": {"current along x": 5.1, "current along y": 0.2, "current along z": 2.4}, "field along z": {"current along x": 7.0, "current along y": 0.31, "current along z": 1.5}}}, "Fermi_surface": {"r²SCAN": {"rho_lambda_1e-16_ohm_m2": {"xx": 83.4, "xz": 2.11, "yy": 11.4, "zx": 2.11, "zz": 22.7, "mean": 20.9}, "mean_speed_1e5_m_s": 5.1, "ballistic_conductance_1e15_S_m2": {"(001)": 0.326, "(100)": 0.162, "(010)": 0.52, "(110)": 0.481, "(101)": 0.261, "(011)": 0.492, "(111)": 0.459}}, "PBEsol": {"rho_lambda_1e-16_ohm_m2": {"xx": 72.8, "xz": 1.69, "yy": 11.5, "zx": 1.69, "zz": 22.5, "mean": 20.7}, "mean_speed_1e5_m_s": 4.6, "ballistic_conductance_1e15_S_m2": {"(001)": 0.331, "(100)": 0.174, "(010)": 0.522, "(110)": 0.482, "(101)": 0.268, "(011)": 0.493, "(111)": 0.46}}, "LAK": {"rho_lambda_1e-16_ohm_m2": {"xx": 86.3, "xz": 2.38, "yy": 11.6, "zx": 2.38, "zz": 23.4, "mean": 21.4}, "mean_speed_1e5_m_s": 5.26, "ballistic_conductance_1e15_S_m2": {"(001)": 0.318, "(100)": 0.159, "(010)": 0.511, "(110)": 0.472, "(101)": 0.253, "(011)": 0.483, "(111)": 0.45}}, "HSE06": {"rho_lambda_1e-16_ohm_m2": {"xx": 83.6, "xz": 2.37, "yy": 11.8, "zx": 2.37, "zz": 23.3, "mean": 21.4}, "mean_speed_1e5_m_s": 6.04, "ballistic_conductance_1e15_S_m2": {"(001)": 0.319, "(100)": 0.161, "(010)": 0.506, "(110)": 0.468, "(101)": 0.255, "(011)": 0.479, "(111)": 0.446}}, "r²SCAN with spin–orbit coupling": {"rho_lambda_1e-16_ohm_m2": {"xx": 113.0, "xz": 2.53, "yy": 11.7, "zx": 2.53, "zz": 25.8, "mean": 22.5}, "mean_speed_1e5_m_s": 4.67, "ballistic_conductance_1e15_S_m2": {"(001)": 0.292, "(100)": 0.133, "(010)": 0.498, "(110)": 0.46, "(101)": 0.231, "(011)": 0.471, "(111)": 0.438}}}, "at_0_K": {"Hall_coefficient_1e-10_m3_C": {"r²SCAN": {"equal_mean_free_paths": {"xx": -2.7, "xz": -0.117, "yy": 2.33, "zx": -0.086, "zz": 1.06, "mean": 0.23}, "equal_relaxation_times": {"xx": -1.83, "xz": 0.1, "yy": -1.63, "zx": 1.01, "zz": 2.81, "mean": -0.218}}}, "largest_change_of_a_component_with_finer_meshes_and_sheets_in_r²SCAN": {"equal_mean_free_paths": {"1e-10_m3_C": 0.013, "percent_of_the_largest_component": 0.5}, "equal_relaxation_times": {"1e-10_m3_C": 0.013, "percent_of_the_largest_component": 0.4}}}, "copper_calculated_likewise": {"Hall_coefficient_at_295_K_1e-10_m3_C": {"with_the_phonons'_scattering": {"r²SCAN": -0.399, "PBEsol": -0.389, "RPBE": -0.477}, "equal_mean_free_paths": {"r²SCAN": -0.357, "PBEsol": -0.358, "LAK": -0.35, "HSE06": -0.375}, "equal_relaxation_times": {"r²SCAN": -0.452, "PBEsol": -0.453, "LAK": -0.444, "HSE06": -0.472}}, "transverse_magnetoresistance_at_100_T_nm_percent": {"r²SCAN": 0.027, "PBEsol": 0.027, "LAK": 0.027, "HSE06": 0.028}}, "structure_in_r²SCAN": {"conventional_cell": {"lengths_A": [9.8548, 4.46, 8.8846], "angles_deg": [90.0, 90.94, 90.0]}, "primitive_vectors_A": [[9.8548, 0.0, 0.0], [0.0, 4.46, 0.0], [-0.1453, 0.0, 8.8834]], "fractional_sites": [["La", 0.2437, 0.2442, 0.1282], ["La", 0.7563, 0.7442, 0.3718], ["La", 0.7563, 0.7558, 0.8718], ["La", 0.2437, 0.2558, 0.6282], ["Pt", 0.1226, 0.7424, 0.3775], ["Pt", 0.8774, 0.2424, 0.1225], ["Pt", 0.8774, 0.2576, 0.6225], ["Pt", 0.1226, 0.7576, 0.8775], ["Pt", 0.4997, 0.6827, 0.1405], ["Pt", 0.5003, 0.1827, 0.3595], ["Pt", 0.5003, 0.3173, 0.8595], ["Pt", 0.4997, 0.8173, 0.6405], ["Ge", 0.0, 0.7411, 0.1255], ["Ge", 0.0, 0.2411, 0.3745], ["Ge", 0.0, 0.2589, 0.8745], ["Ge", 0.0, 0.7589, 0.6255], ["Ge", 0.3787, 0.6982, 0.3897], ["Ge", 0.6213, 0.1982, 0.1103], ["Ge", 0.6213, 0.3018, 0.6103], ["Ge", 0.3787, 0.8018, 0.8897]]}, "notes_on_the_results": {"doubts": ["In HSE06 the program warned of a possible lower state, with a gap or unpaired spins, though true metals can get that warning too. None was searched for.", "In r²SCAN its bands' parts of the mean Hall coefficient for equal paths nearly cancel, so unequal scattering could change even its sign.", "In r²SCAN its ρλ differs 7.3-fold between directions, so a polycrystal's Hall coefficient can lie far from this mean."]}, "run_times": ["r²SCAN relaxation of the crystal, with a search for lower electronic states, in our DFT code (20 atoms): 1,585 s on 32 vCPUs (AMD EPYC).", "r²SCAN Fermi sheets at 295 K, with their orbits in a magnetic field, in our DFT code, in which at least one calculation stopped for want of memory: 1,224 s on 16 vCPUs (Intel Xeon).", "r²SCAN Fermi sheets at 295 K, with their orbits in a magnetic field, in our DFT code (20 atoms): 449 s on 16 vCPUs (Intel Xeon).", "r²SCAN Fermi sheets at 0 K, with their orbits in a magnetic field, in our DFT code, 2 runs (20 atoms): 219 to 347 s each on 16 vCPUs (Intel Xeon).", "PBEsol Fermi sheets at 295 K, with their orbits in a magnetic field, in our DFT code, in which at least one calculation stopped for want of memory: 860 s on 16 vCPUs (Intel Xeon).", "PBEsol Fermi sheets at 295 K, with their orbits in a magnetic field, in our DFT code (20 atoms): 350 s on 16 vCPUs (Intel Xeon).", "LAK Fermi sheets at 295 K, with their orbits in a magnetic field, in our DFT code, in which at least one calculation stopped for want of memory: 1,889 s on 16 vCPUs (Intel Xeon).", "LAK Fermi sheets at 295 K, with their orbits in a magnetic field, in our DFT code (20 atoms): 115 s on 16 vCPUs (AMD EPYC).", "HSE06 Fermi sheets at 295 K, with their orbits in a magnetic field, in our DFT code, in which at least one calculation stopped for want of memory: 2,072 s on 16 vCPUs (Intel Xeon).", "HSE06 Fermi sheets at 295 K, with their orbits in a magnetic field, in our DFT code (20 atoms): 322 s on 16 vCPUs (AMD EPYC).", "r²SCAN with spin–orbit coupling Fermi sheets at 295 K, with their orbits in a magnetic field, in our DFT code, in which at least one calculation stopped for want of memory, 2 runs: 356 to 412 s each on 16 vCPUs (AMD EPYC, Intel Xeon).", "r²SCAN with spin–orbit coupling Fermi sheets at 295 K, with their orbits in a magnetic field, in our DFT code (20 atoms): 198 s on 32 vCPUs (AMD EPYC).", "r²SCAN Fermi sheets at 295 K, for the sum over their triangles, in our DFT code (20 atoms): 1,643 s on 16 vCPUs (Intel Xeon).", "PBEsol Fermi sheets at 295 K, for the sum over their triangles, in our DFT code (20 atoms): 873 s on 16 vCPUs (AMD EPYC).", "LAK Fermi sheets at 295 K, for the sum over their triangles, in our DFT code (20 atoms): 1,822 s on 16 vCPUs (AMD EPYC 9755).", "HSE06 Fermi sheets at 295 K, for the sum over their triangles, in our DFT code (20 atoms): 3,809 s on 16 vCPUs (AMD EPYC 9755).", "r²SCAN with spin–orbit coupling Fermi sheets at 295 K, for the sum over their triangles, in our DFT code, in which at least one calculation stopped for want of memory: 249 s on 16 vCPUs (AMD EPYC).", "r²SCAN with spin–orbit coupling Fermi sheets at 295 K, for the sum over their triangles, in our DFT code, in which at least one calculation stopped for want of memory (20 atoms): 2,733 s on 32 vCPUs (Intel Xeon).", "r²SCAN with spin–orbit coupling Fermi sheets at 295 K, for the sum over their triangles, in our DFT code (20 atoms): 2,421 s on 32 vCPUs (AMD EPYC)."]}